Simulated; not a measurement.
{"material": "amorphous SiO₂/largely crystalline HfO₂ with an oxide layer of 75% Zr and 25% Nb", "family": "dipole layers between amorphous silica and largely crystalline hafnia", "design": {"dopant": "Nb", "codopant": "Zr", "share": 75}, "added_cations_1e14_per_cm2": {"Nb": 1.81, "Zr": 5.44}, "method": "Learned potentials made this structure. NEP89 quenched the two films, and PET-MAD relaxed them, and then, with every mass set to 25 u, melted the middle of the stack at 5000 K, held it at 3200 K for 4.5 ps, cooled it to 1400 K in 9 ps and then to 100 K, and relaxed it. r²SCAN at 500 eV (PAW, Γ point, dipole correction) then relaxed it for up to 12 steps, towards 0.12 eV/Å. Atoms tagged 0 stayed where the potentials put them, and those tagged 2 moved as one body. The undoped stacks' and crystalline oxides' values were calculated beforehand in the DFT code, with the same PAW files. A threshold shift is the vacuum step of a blank, which is the same stack with a layer of HfO₂, less this stack's.", "check_against_measurements": "This method missed its check: for six elements, differences between mean shifts were 0.32 V off, where 0.25 was allowed and predicting no change gives 0.44. That supports a large change's direction, and not its size. The other quantities are unchecked. No measured shift was compared for Nb. No measured shift was compared for Zr.", "limits": "There is no silicon channel, gate metal or fixed charge, and the layer was put at the interface by hand. The potentials have no explicit long-range electrostatics. PET-MAD's energies favour large dipoles more than r²SCAN's do, so it probably exaggerates differences between layers. The slab's free faces can set its gap. The melt's height is fixed by an assumed volume for each oxide, which the added thickness mostly repeats.", "note": "This is one small glass. Its step scatters from glass to glass by 0.6 to 1.2 V, depending on the layer, so only the mean of many is a prediction. A state's shares are as the DFT code divides it among the atoms, and another division would give other shares.", "zero_of_the_shifts": "The blank only adds HfO₂ to HfO₂, which should shift nothing, yet its vacuum step lies 0.26 ± 0.05 V from that of the stack with no layer, for an unknown cause. So the zero of these shifts is unsure by about that much, and those from the blank were mostly more negative than the measured ones. This layer's mean shift is negative from the blank and positive from the stack with no layer, so the calculation doesn't show which way it moves a threshold.", "threshold_shift_of_all_cells_V": {"mean": -0.087, "standard_error": 0.065, "cells": 128, "mean_from_the_stack_with_no_layer": 0.178}, "r2SCAN": {"vacuum_step_hafnia_less_silica_eV": -1.48, "slab_gap_eV": 3.615, "highest_filled_state_shares": {"O": 0.95, "Si": 0.01, "Hf": 0.01, "Nb": 0.0, "Zr": 0.02}, "lowest_empty_state_shares": {"O": 0.31, "Si": 0.02, "Hf": 0.01, "Nb": 0.62, "Zr": 0.04}, "threshold_shift_V": 0.063, "largest_force_left_eV_per_angstrom": 0.081, "dopants": {"Nb": {"effective_coordination_number": 4.25, "oxygen_bond_angstrom": 1.904, "share_of_its_oxygens_on_Si": 0.33, "share_of_its_oxygens_on_Hf": 0.33}, "Zr": {"effective_coordination_number": 5.98, "oxygen_bond_angstrom": 2.118, "share_of_its_oxygens_on_Si": 0.17, "share_of_its_oxygens_on_Hf": 0.7}}, "Si_O_Si_bridges": 43, "oxygens_on_one_Si": 10, "O_O_bonds": 0}, "structure_from_the_learned_potentials": {"cell_angstrom": [10.5, 10.5, 30.0], "elements": "O O O O O O Si O O O O O Si Si O O Si O O Si O O Si Si O O O Si O Si Si O O O O O Si O O O Si O O Si Si Si O Si Si Si Si Si O O Si Si O O O O O Si O O Si O O O O O O O Hf O Hf Hf O Hf Hf Hf O Hf O O O O O O O Hf Hf O Hf Hf O O O O Hf O O O Hf O O O O Hf O O O O O Hf O O O Hf Hf Hf O Hf O O O Hf Hf O O O O O O O O O O Hf Hf O O O Hf O Nb Zr O O O O O O O Nb O Zr Zr O O O O Zr Zr O O O O O Zr", "tags": "1101110100001111010000111111010101100110101000101111100111111001100000012111212122221221212121112122112121121112211121111222212211221222212111221111111111111111111111111", "positions_angstrom": [[6.622, 3.679, 11.353], [0.176, 4.218, 14.622], [5.738, 10.232, 6.583], [3.766, 6.365, 15.446], [10.366, 4.461, 18.914], [3.527, 0.067, 10.968], [6.43, 6.566, 7.812], [3.708, 2.915, 15.184], [1.25, 0.537, 7.696], [0.655, 1.933, 5.576], [3.642, 8.702, 7.022], [6.142, 5.999, 9.333], [5.802, 4.801, 12.107], [5.038, 6.719, 10.312], [10.062, 1.357, 9.388], [3.339, 7.442, 12.895], [0.728, 7.141, 8.213], [2.338, 1.969, 9.644], [9.621, 7.134, 5.666], [8.644, 1.46, 8.551], [10.139, 5.967, 7.97], [3.02, 0.403, 5.904], [4.774, 2.754, 14.024], [8.146, 8.81, 14.684], [9.064, 6.844, 11.212], [7.089, 1.303, 12.178], [5.625, 7.492, 13.96], [0.928, 5.233, 13.57], [0.461, 9.756, 5.471], [4.808, 8.188, 12.792], [0.999, 1.764, 8.733], [4.598, 5.463, 11.247], [2.16, 6.698, 7.56], [0.859, 7.213, 9.835], [5.143, 1.912, 10.214], [4.944, 6.432, 7.097], [1.363, 0.512, 6.08], [7.687, 2.218, 9.616], [8.094, 8.235, 13.166], [7.773, 0.113, 8.325], [3.763, 1.148, 9.817], [8.379, 9.39, 6.154], [9.734, 8.647, 15.22], [7.14, 9.61, 7.211], [4.124, 10.233, 6.961], [3.674, 7.267, 7.732], [7.363, 7.936, 15.79], [10.28, 2.947, 6.561], [2.88, 6.449, 14.108], [8.249, 6.733, 12.601], [0.191, 7.016, 11.297], [6.629, 2.175, 10.835], [6.214, 2.114, 14.614], [0.056, 8.493, 7.617], [9.87, 8.713, 6.164], [3.633, 0.315, 12.558], [0.566, 5.569, 12.029], [1.226, 6.732, 14.34], [5.19, 4.231, 13.486], [10.296, 7.013, 19.012], [7.05, 4.876, 15.587], [9.252, 5.818, 6.614], [8.962, 2.128, 7.099], [5.427, 7.942, 11.31], [7.469, 1.313, 13.795], [9.746, 4.379, 5.97], [3.961, 7.389, 9.327], [6.796, 8.162, 7.875], [7.65, 5.815, 7.019], [4.055, 0.388, 8.454], [0.745, 3.134, 7.876], [0.532, 8.277, 12.238], [5.124, 6.726, 22.999], [1.388, 1.929, 16.823], [3.287, 2.814, 17.086], [5.871, 6.568, 15.637], [5.124, 2.842, 24.472], [6.846, 8.421, 20.405], [3.374, 4.138, 24.102], [1.523, 0.324, 18.655], [1.624, 2.842, 24.475], [6.875, 9.389, 24.1], [10.374, 0.359, 22.714], [6.874, 2.888, 22.518], [9.072, 0.736, 16.936], [5.126, 8.094, 24.47], [5.124, 0.034, 24.524], [3.18, 1.57, 18.868], [3.372, 2.887, 22.518], [5.142, 0.463, 19.036], [3.374, 9.388, 24.1], [8.587, 9.569, 20.69], [6.872, 4.138, 24.102], [8.687, 5.673, 19.264], [6.831, 9.837, 18.816], [1.65, 4.319, 20.768], [3.374, 0.36, 22.71], [5.116, 7.298, 17.313], [8.622, 6.724, 23.0], [10.378, 8.139, 22.514], [5.077, 9.545, 20.628], [8.542, 1.74, 20.819], [10.374, 9.386, 24.101], [1.65, 1.78, 20.904], [3.375, 5.611, 22.713], [7.101, 4.451, 18.621], [5.15, 1.731, 20.714], [1.624, 6.724, 22.998], [3.689, 9.508, 18.499], [8.8, 2.11, 14.24], [2.539, 4.926, 13.571], [8.624, 8.093, 24.471], [8.624, 0.035, 24.529], [6.871, 3.152, 20.395], [9.282, 6.125, 16.869], [3.368, 6.806, 19.008], [10.375, 2.886, 22.52], [8.578, 0.464, 19.1], [10.305, 8.43, 20.472], [3.242, 3.067, 20.401], [9.914, 9.42, 18.613], [5.125, 1.475, 23.0], [3.375, 8.137, 22.515], [1.624, 5.284, 24.525], [5.124, 5.284, 24.527], [5.28, 5.838, 18.899], [1.624, 1.474, 23.002], [8.625, 2.843, 24.475], [8.569, 4.277, 20.714], [5.048, 4.248, 20.242], [8.62, 5.284, 24.528], [6.873, 5.61, 22.712], [1.595, 7.042, 20.859], [6.878, 8.139, 22.515], [1.624, 8.092, 24.469], [6.876, 0.362, 22.712], [1.625, 0.033, 24.528], [3.423, 8.346, 20.381], [10.373, 4.138, 24.104], [1.452, 9.405, 17.233], [5.159, 7.007, 20.791], [8.666, 6.997, 20.897], [8.626, 1.475, 23.003], [10.372, 5.61, 22.714], [10.101, 1.678, 15.789], [6.584, 3.173, 16.988], [2.189, 0.053, 13.141], [2.796, 4.132, 18.555], [7.023, 6.934, 19.002], [7.046, 1.922, 18.736], [10.41, 1.484, 19.08], [2.68, 8.701, 15.159], [1.609, 9.512, 20.219], [9.003, 4.927, 15.513], [5.062, 1.748, 17.261], [3.146, 8.004, 16.938], [1.542, 5.699, 19.203], [0.262, 0.389, 14.747], [8.809, 3.333, 16.54], [7.596, 10.328, 14.458], [1.516, 6.803, 17.216], [10.421, 3.042, 20.425], [10.402, 8.062, 17.12], [4.736, 9.762, 13.106], [6.896, 5.935, 12.363], [8.961, 5.923, 13.841], [4.21, 1.807, 12.856], [5.019, 4.429, 17.225], [1.119, 9.126, 13.958]]}, "structure_after_r2SCAN": {"cell_angstrom": [10.5, 10.5, 30.0], "elements": "O O O O O O Si O O O O O Si Si O O Si O O Si O O Si Si O O O Si O Si Si O O O O O Si O O O Si O O Si Si Si O Si Si Si Si Si O O Si Si O O O O O Si O O Si O O O O O O O Hf O Hf Hf O Hf Hf Hf O Hf O O O O O O O Hf Hf O Hf Hf O O O O Hf O O O Hf O O O O Hf O O O O O Hf O O O Hf Hf Hf O Hf O O O Hf Hf O O O O O O O O O O Hf Hf O O O Hf O Nb Zr O O O O O O O Nb O Zr Zr O O O O Zr Zr O O O O O Zr", "tags": "1101110100001111010000111111010101100110101000101111100111111001100000012111212122221221212121112122112121121112211121111222212211221222212111221111111111111111111111111", "positions_angstrom": [[6.586, 3.767, 11.297], [0.081, 4.416, 14.665], [5.738, 10.232, 6.583], [3.656, 6.574, 15.467], [10.2, 4.708, 18.937], [3.523, 0.12, 10.98], [6.43, 6.566, 7.812], [3.644, 3.057, 15.185], [1.25, 0.537, 7.696], [0.655, 1.933, 5.576], [3.642, 8.702, 7.022], [6.142, 5.999, 9.333], [5.785, 4.873, 12.093], [5.049, 6.754, 10.306], [10.061, 1.355, 9.383], [3.264, 7.583, 12.873], [0.728, 7.141, 8.213], [2.34, 1.987, 9.629], [9.621, 7.134, 5.666], [8.644, 1.46, 8.551], [10.139, 5.967, 7.97], [3.02, 0.403, 5.904], [4.711, 2.86, 14.029], [8.054, 8.987, 14.66], [9.012, 7.015, 11.217], [7.04, 1.427, 12.184], [5.558, 7.496, 13.896], [0.851, 5.403, 13.603], [0.461, 9.756, 5.471], [4.759, 8.266, 12.758], [0.999, 1.764, 8.733], [4.566, 5.533, 11.254], [2.16, 6.698, 7.56], [0.835, 7.257, 9.835], [5.127, 1.965, 10.192], [4.944, 6.432, 7.097], [1.363, 0.512, 6.08], [7.684, 2.242, 9.602], [7.967, 8.399, 13.146], [7.773, 0.113, 8.325], [3.765, 1.174, 9.803], [8.379, 9.39, 6.154], [9.628, 8.815, 15.202], [7.14, 9.61, 7.211], [4.124, 10.233, 6.961], [3.674, 7.267, 7.732], [7.224, 8.166, 15.773], [10.28, 2.947, 6.561], [2.796, 6.631, 14.112], [8.174, 6.894, 12.594], [0.14, 7.149, 11.294], [6.61, 2.254, 10.807], [6.139, 2.234, 14.639], [0.056, 8.493, 7.617], [9.87, 8.713, 6.164], [3.604, 0.402, 12.564], [0.481, 5.712, 12.062], [1.144, 6.917, 14.335], [5.165, 4.311, 13.466], [10.143, 7.261, 19.02], [6.93, 5.086, 15.617], [9.252, 5.818, 6.614], [8.962, 2.128, 7.099], [5.4, 8.011, 11.286], [7.403, 1.486, 13.793], [9.746, 4.379, 5.97], [3.961, 7.389, 9.327], [6.796, 8.162, 7.875], [7.65, 5.815, 7.019], [4.055, 0.388, 8.454], [0.745, 3.134, 7.876], [0.48, 8.431, 12.21], [4.956, 7.008, 23.011], [1.267, 2.125, 16.822], [3.173, 3.04, 17.088], [5.763, 6.772, 15.665], [4.955, 3.124, 24.484], [6.691, 8.69, 20.421], [3.206, 4.42, 24.114], [1.353, 0.565, 18.615], [1.456, 3.124, 24.486], [6.707, 9.671, 24.112], [10.206, 0.641, 22.726], [6.706, 3.17, 22.53], [8.981, 0.933, 16.92], [4.958, 8.376, 24.482], [4.956, 0.316, 24.536], [3.019, 1.806, 18.879], [3.204, 3.169, 22.529], [4.971, 0.697, 19.055], [3.206, 9.67, 24.112], [8.44, 9.837, 20.695], [6.704, 4.42, 24.114], [8.527, 5.926, 19.291], [6.672, 10.1, 18.845], [1.501, 4.589, 20.774], [3.206, 0.642, 22.722], [4.978, 7.524, 17.33], [8.454, 7.006, 23.012], [10.209, 8.42, 22.526], [4.905, 9.8, 20.651], [8.382, 2.004, 20.831], [10.206, 9.668, 24.113], [1.486, 2.054, 20.923], [3.207, 5.892, 22.725], [6.944, 4.711, 18.634], [4.998, 1.986, 20.721], [1.455, 7.006, 23.01], [3.54, 9.743, 18.502], [8.711, 2.327, 14.219], [2.461, 5.095, 13.612], [8.456, 8.375, 24.483], [8.455, 0.317, 24.541], [6.714, 3.407, 20.401], [9.137, 6.345, 16.874], [3.209, 7.048, 19.024], [10.207, 3.168, 22.532], [8.435, 0.718, 19.108], [10.158, 8.687, 20.478], [3.074, 3.322, 20.402], [9.782, 9.674, 18.622], [4.957, 1.757, 23.011], [3.207, 8.419, 22.527], [1.456, 5.566, 24.537], [4.955, 5.566, 24.539], [5.124, 6.099, 18.922], [1.456, 1.756, 23.014], [8.457, 3.125, 24.487], [8.397, 4.547, 20.739], [4.881, 4.495, 20.246], [8.452, 5.566, 24.54], [6.704, 5.892, 22.724], [1.43, 7.306, 20.868], [6.709, 8.42, 22.526], [1.455, 8.374, 24.481], [6.708, 0.644, 22.724], [1.457, 0.315, 24.539], [3.251, 8.603, 20.387], [10.205, 4.42, 24.116], [1.312, 9.62, 17.215], [4.996, 7.267, 20.8], [8.513, 7.271, 20.91], [8.458, 1.757, 23.015], [10.204, 5.892, 22.726], [9.998, 1.874, 15.76], [6.455, 3.404, 17.01], [2.145, 0.197, 13.135], [2.622, 4.362, 18.544], [6.868, 7.191, 19.032], [6.931, 2.187, 18.737], [10.259, 1.74, 19.098], [2.579, 8.89, 15.143], [1.459, 9.776, 20.21], [8.893, 5.122, 15.532], [4.93, 1.974, 17.294], [3.007, 8.221, 16.939], [1.384, 5.941, 19.208], [0.159, 0.578, 14.718], [8.674, 3.521, 16.539], [7.554, 10.513, 14.454], [1.366, 7.031, 17.216], [10.257, 3.296, 20.439], [10.258, 8.289, 17.129], [4.698, 9.835, 13.116], [6.882, 6.013, 12.307], [8.868, 6.129, 13.873], [4.171, 1.895, 12.865], [4.868, 4.643, 17.239], [1.024, 9.306, 13.935]]}, "run_times": ["melt and quench of 2 cells with the learned potential PET-MAD, 64 runs (169 atoms): 2,537 to 5,374 s each on 4 vCPUs (AMD EPYC, Intel Xeon).", "r²SCAN relaxation, 128 runs (169 atoms): 93 to 1,081 s each on 16 vCPUs (AMD EPYC, Intel Xeon).", "HSE06 single point, 4 runs (169 atoms): 486 to 819 s each on 16 vCPUs (AMD EPYC, Intel Xeon)."]}